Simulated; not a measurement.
{"material": "amorphous SiO₂/largely crystalline HfO₂ with an oxide layer of 75% C and 25% Lu", "family": "dipole layers between amorphous silica and largely crystalline hafnia", "design": {"dopant": "Lu", "codopant": "C", "share": 75}, "added_cations_1e14_per_cm2": {"C": 5.44, "Lu": 1.81}, "method": "Learned potentials made this structure. NEP89 quenched the two films, and PET-MAD relaxed them, and then, with every mass set to 25 u, melted the middle of the stack at 5000 K, held it at 3200 K for 4.5 ps, cooled it to 1400 K in 9 ps and then to 100 K, and relaxed it. r²SCAN at 500 eV (PAW, Γ point, dipole correction) then relaxed it for up to 12 steps, towards 0.12 eV/Å. Atoms tagged 0 stayed where the potentials put them, and those tagged 2 moved as one body. The undoped stacks' and crystalline oxides' values were calculated beforehand in the DFT code, with the same PAW files. A threshold shift is the vacuum step of a blank, which is the same stack with a layer of HfO₂, less this stack's. In trials with C alone, no chain of bonds joined the silica to the hafnia in 12 of 16 cells. The shift of such a cell is that of two separate faces with the oxide between them, and not of a bonded gate stack. About half of the carbon was free CO₂.", "check_against_measurements": "This method missed its check: for six elements, differences between mean shifts were 0.32 V off, where 0.25 was allowed and predicting no change gives 0.44. That supports a large change's direction, and not its size. The other quantities are unchecked. No measured shift was compared for C. No measured shift was compared for Lu.", "limits": "There is no silicon channel, gate metal or fixed charge, and the layer was put at the interface by hand. The potentials have no explicit long-range electrostatics. PET-MAD's energies favour large dipoles more than r²SCAN's do, so it probably exaggerates differences between layers. The slab's free faces can set its gap. The melt's height is fixed by an assumed volume for each oxide, which the added thickness mostly repeats.", "note": "This is one small glass. Its step scatters from glass to glass by 0.6 to 1.2 V, depending on the layer, so only the mean of many is a prediction. A state's shares are as the DFT code divides it among the atoms, and another division would give other shares.", "zero_of_the_shifts": "The blank only adds HfO₂ to HfO₂, which should shift nothing, yet its vacuum step lies 0.26 ± 0.05 V from that of the stack with no layer, for an unknown cause. So the zero of these shifts is unsure by about that much, and those from the blank were mostly more negative than the measured ones.", "threshold_shift_of_all_cells_V": {"mean": -0.466, "standard_error": 0.112, "cells": 119, "mean_from_the_stack_with_no_layer": -0.196}, "r2SCAN": {"vacuum_step_hafnia_less_silica_eV": -2.093, "slab_gap_eV": 3.076, "highest_filled_state_shares": {"Si": 0.07, "O": 0.93, "Hf": 0.0, "Lu": 0.0, "C": 0.0}, "lowest_empty_state_shares": {"Si": 0.0, "O": 0.44, "Hf": 0.56, "Lu": 0.0, "C": 0.0}, "threshold_shift_V": 0.181, "largest_force_left_eV_per_angstrom": 0.124, "dopants": {"C": {"effective_coordination_number": 2.47, "oxygen_bond_angstrom": 1.219, "share_of_its_oxygens_on_Si": 0.0, "share_of_its_oxygens_on_Hf": 0.47}, "Lu": {"effective_coordination_number": 4.83, "oxygen_bond_angstrom": 2.182, "share_of_its_oxygens_on_Si": 0.36, "share_of_its_oxygens_on_Hf": 0.45}}, "Si_O_Si_bridges": 43, "oxygens_on_one_Si": 9, "O_O_bonds": 0}, "structure_from_the_learned_potentials": {"cell_angstrom": [10.5, 10.5, 30.0], "elements": "Si Si O O O O Si Si O Si Si Si O O Si O O O O O Si Si Si O Si Si O O Si Si O Si O O O O O Si Si O O O O O O O O O O O Si O Si O O O Si O O O Si O O O O O O O O Si Si O O O O O O O O Hf Hf O Hf Hf O O Hf O O Hf Hf O O O Hf O O O O O O O Hf O O Hf Hf Hf Hf O O Hf Hf O O O Hf Hf O O O O O O Hf O O Hf Hf O O O O Hf O O Hf O O O Hf O Hf O O Lu C O C C O O O C O O O O Lu O C O O O C O O", "tags": "01010001011101111101010101100000111011110001101110110101101000011001101012222211222222211221121212121111111222211221222111212212121221111122111111111111111111111111111", "positions_angstrom": [[0.085, 1.847, 6.302], [1.136, 8.22, 9.352], [5.733, 1.923, 8.965], [1.549, 4.309, 10.69], [9.48, 2.924, 5.671], [9.494, 8.159, 6.242], [8.336, 3.964, 6.298], [1.467, 10.37, 11.447], [6.788, 7.422, 6.013], [3.109, 4.389, 11.089], [6.333, 0.44, 9.237], [5.742, 0.349, 14.989], [6.843, 3.628, 5.724], [4.482, 8.553, 12.016], [5.785, 9.538, 12.122], [4.794, 7.763, 9.671], [5.803, 6.346, 11.815], [2.757, 0.752, 11.726], [8.656, 5.58, 6.194], [0.18, 2.663, 12.374], [0.212, 9.227, 6.594], [0.151, 3.951, 11.338], [4.4, 2.756, 8.57], [10.0, 7.545, 17.367], [8.275, 7.118, 6.674], [8.815, 7.777, 9.688], [1.771, 9.022, 10.593], [4.267, 8.167, 5.231], [3.259, 9.254, 5.981], [3.869, 7.798, 8.35], [1.657, 8.867, 5.87], [5.261, 3.991, 5.984], [5.812, 2.562, 12.282], [8.118, 6.898, 10.828], [1.96, 5.496, 17.346], [4.216, 2.88, 5.36], [5.574, 0.075, 13.358], [9.313, 2.11, 13.087], [7.25, 6.967, 12.16], [3.846, 3.498, 9.903], [1.594, 2.156, 5.753], [10.28, 0.24, 6.106], [2.362, 7.375, 8.778], [6.065, 10.462, 10.788], [0.759, 9.937, 12.852], [8.092, 7.309, 8.295], [6.625, 9.951, 8.121], [3.373, 3.768, 12.528], [8.476, 1.392, 9.452], [3.715, 9.208, 7.552], [9.087, 4.972, 13.555], [8.76, 9.367, 10.193], [5.203, 6.975, 5.91], [7.924, 6.118, 13.365], [8.313, 3.641, 7.879], [7.036, 8.556, 12.528], [9.183, 0.392, 10.589], [0.012, 2.103, 7.904], [10.37, 7.296, 9.736], [4.516, 6.73, 7.35], [3.172, 1.799, 6.03], [5.078, 5.465, 5.285], [3.427, 1.845, 7.641], [10.059, 5.148, 12.254], [9.724, 3.598, 10.061], [3.462, 0.288, 5.474], [4.916, 3.97, 7.597], [4.718, 1.606, 15.161], [7.228, 0.591, 15.529], [9.313, 2.744, 8.772], [4.551, 7.144, 11.15], [0.502, 9.185, 8.212], [2.186, 1.146, 14.827], [4.244, 4.246, 22.956], [1.768, 2.491, 24.714], [4.577, 5.996, 24.768], [9.826, 2.488, 24.768], [1.768, 5.993, 24.715], [2.881, 9.602, 21.016], [3.516, 8.318, 19.549], [3.134, 9.493, 23.241], [7.016, 9.494, 24.712], [5.722, 7.742, 24.342], [0.47, 4.238, 24.343], [4.244, 0.744, 22.957], [1.716, 7.743, 22.755], [0.469, 7.739, 24.342], [3.422, 6.003, 11.079], [3.088, 9.433, 18.04], [0.472, 0.739, 24.344], [8.385, 9.492, 23.241], [5.445, 8.347, 19.94], [8.23, 2.314, 21.111], [9.496, 0.74, 22.956], [4.222, 2.483, 19.401], [6.967, 7.739, 22.755], [3.57, 1.704, 17.779], [1.768, 9.491, 24.714], [0.072, 9.412, 21.204], [7.018, 5.994, 24.715], [3.557, 6.394, 18.624], [7.792, 4.314, 19.475], [9.311, 2.947, 19.445], [5.646, 3.885, 19.287], [9.008, 6.581, 20.971], [0.886, 9.178, 17.76], [1.543, 4.106, 20.623], [3.133, 5.995, 23.241], [5.719, 0.742, 24.343], [4.576, 9.492, 24.768], [7.014, 2.491, 24.713], [8.687, 1.308, 16.677], [3.37, 0.305, 16.393], [9.827, 5.99, 24.766], [1.716, 4.242, 22.758], [5.585, 5.001, 16.231], [8.383, 2.489, 23.242], [8.384, 5.99, 23.241], [4.574, 2.495, 24.769], [8.457, 6.014, 17.595], [2.945, 2.527, 20.97], [6.298, 5.752, 20.255], [9.494, 4.238, 22.957], [0.353, 2.331, 20.636], [3.134, 2.494, 23.241], [6.966, 0.741, 22.757], [8.192, 1.212, 18.696], [5.719, 4.243, 24.344], [0.598, 10.467, 14.706], [6.964, 4.244, 22.758], [0.077, 4.565, 19.33], [1.717, 0.744, 22.756], [9.495, 7.741, 22.954], [0.385, 7.444, 21.04], [9.958, 10.335, 16.581], [1.307, 7.919, 19.317], [7.223, 7.635, 20.483], [4.946, 9.732, 15.85], [4.245, 7.744, 22.954], [9.826, 9.49, 24.768], [1.219, 0.387, 20.744], [7.909, 9.455, 21.077], [7.222, 0.733, 20.526], [5.392, 1.076, 20.052], [8.209, 7.97, 18.655], [3.607, 1.869, 13.244], [6.598, 4.654, 19.704], [9.656, 2.972, 17.359], [8.452, 8.351, 15.016], [6.299, 4.113, 16.378], [9.656, 1.471, 14.555], [1.974, 6.024, 21.09], [0.279, 0.591, 10.546], [8.853, 7.173, 17.883], [2.874, 4.311, 19.009], [8.406, 3.448, 13.365], [0.891, 0.309, 18.805], [6.926, 3.943, 10.799], [10.328, 5.018, 16.991], [1.773, 9.389, 15.955], [6.366, 3.268, 11.541], [9.425, 8.66, 14.449], [7.022, 3.216, 16.537], [9.804, 5.087, 14.974], [2.792, 5.451, 18.288], [7.501, 8.044, 15.58], [8.669, 0.99, 12.059]]}, "structure_after_r2SCAN": {"cell_angstrom": [10.5, 10.5, 30.0], "elements": "Si Si O O O O Si Si O Si Si Si O O Si O O O O O Si Si Si O Si Si O O Si Si O Si O O O O O Si Si O O O O O O O O O O O Si O Si O O O Si O O O Si O O O O O O O O Si Si O O O O O O O O Hf Hf O Hf Hf O O Hf O O Hf Hf O O O Hf O O O O O O O Hf O O Hf Hf Hf Hf O O Hf Hf O O O Hf Hf O O O O O O Hf O O Hf Hf O O O O Hf O O Hf O O O Hf O Hf O O Lu C O C C O O O C O O O O Lu O C O O O C O O", "tags": "01010001011101111101010101100000111011110001101110110101101000011001101012222211222222211221121212121111111222211221222111212212121221111122111111111111111111111111111", "positions_angstrom": [[0.085, 1.847, 6.302], [1.132, 8.216, 9.338], [5.733, 1.923, 8.965], [1.527, 4.299, 10.657], [9.48, 2.924, 5.671], [9.494, 8.159, 6.242], [8.336, 3.964, 6.298], [1.434, 10.399, 11.359], [6.788, 7.422, 6.013], [3.082, 4.391, 11.059], [6.303, 0.424, 9.184], [5.633, 0.277, 14.898], [6.843, 3.628, 5.724], [4.404, 8.536, 11.994], [5.706, 9.524, 12.053], [4.797, 7.765, 9.664], [5.754, 6.338, 11.772], [2.708, 0.79, 11.674], [8.656, 5.58, 6.194], [0.153, 2.676, 12.36], [0.212, 9.227, 6.594], [0.134, 3.957, 11.315], [4.4, 2.756, 8.57], [9.782, 7.434, 17.189], [8.275, 7.118, 6.674], [8.812, 7.777, 9.678], [1.785, 9.047, 10.548], [4.267, 8.167, 5.231], [3.259, 9.254, 5.981], [3.869, 7.798, 8.35], [1.657, 8.867, 5.87], [5.261, 3.991, 5.984], [5.769, 2.552, 12.232], [8.098, 6.904, 10.813], [1.783, 5.458, 17.136], [4.216, 2.88, 5.36], [5.466, 0.084, 13.264], [9.257, 2.119, 13.004], [7.192, 6.972, 12.112], [3.841, 3.493, 9.902], [1.594, 2.156, 5.753], [10.28, 0.24, 6.106], [2.362, 7.375, 8.778], [6.007, 10.432, 10.724], [0.668, 9.937, 12.721], [8.092, 7.309, 8.295], [6.631, 9.952, 8.069], [3.337, 3.787, 12.508], [8.46, 1.394, 9.408], [3.715, 9.208, 7.552], [9.009, 4.965, 13.458], [8.747, 9.365, 10.173], [5.203, 6.975, 5.91], [7.851, 6.11, 13.312], [8.313, 3.641, 7.879], [6.957, 8.556, 12.485], [9.168, 0.393, 10.524], [0.012, 2.103, 7.904], [10.369, 7.3, 9.75], [4.516, 6.73, 7.35], [3.172, 1.799, 6.03], [5.078, 5.465, 5.285], [3.427, 1.845, 7.641], [10.024, 5.163, 12.201], [9.688, 3.593, 10.066], [3.462, 0.288, 5.474], [4.916, 3.97, 7.597], [4.642, 1.547, 15.135], [7.125, 0.495, 15.41], [9.313, 2.744, 8.772], [4.501, 7.136, 11.126], [0.502, 9.185, 8.212], [2.092, 1.068, 14.729], [3.973, 4.147, 22.733], [1.497, 2.392, 24.49], [4.306, 5.897, 24.544], [9.556, 2.39, 24.545], [1.497, 5.894, 24.491], [2.636, 9.496, 20.814], [3.299, 8.175, 19.389], [2.863, 9.394, 23.018], [6.746, 9.396, 24.489], [5.451, 7.643, 24.119], [0.199, 4.139, 24.12], [3.973, 0.645, 22.734], [1.445, 7.645, 22.532], [0.198, 7.64, 24.119], [3.37, 6.005, 11.05], [2.915, 9.276, 17.866], [0.202, 0.64, 24.12], [8.114, 9.393, 23.017], [5.217, 8.282, 19.76], [8.003, 2.233, 20.901], [9.226, 0.641, 22.732], [4.026, 2.449, 19.18], [6.696, 7.64, 22.532], [3.338, 1.572, 17.646], [1.497, 9.392, 24.49], [-0.164, 9.303, 20.951], [6.747, 5.896, 24.492], [3.409, 6.287, 18.414], [7.564, 4.199, 19.217], [9.108, 2.879, 19.269], [5.43, 3.857, 18.858], [8.766, 6.504, 20.735], [0.712, 9.038, 17.545], [1.358, 4.024, 20.414], [2.862, 5.896, 23.018], [5.448, 0.643, 24.12], [4.305, 9.393, 24.544], [6.743, 2.392, 24.489], [8.586, 1.222, 16.517], [3.232, 0.159, 16.267], [9.556, 5.891, 24.542], [1.446, 4.143, 22.534], [5.179, 4.563, 15.676], [8.112, 2.39, 23.018], [8.113, 5.891, 23.017], [4.303, 2.397, 24.546], [8.189, 5.951, 17.394], [2.751, 2.452, 20.757], [6.077, 5.667, 19.951], [9.223, 4.139, 22.734], [0.165, 2.233, 20.408], [2.863, 2.396, 23.017], [6.695, 0.642, 22.533], [8.038, 1.112, 18.514], [5.448, 4.144, 24.121], [0.495, 10.424, 14.567], [6.693, 4.145, 22.534], [-0.145, 4.531, 19.201], [1.446, 0.646, 22.533], [9.224, 7.642, 22.73], [0.154, 7.347, 20.82], [9.819, 10.217, 16.405], [1.102, 7.774, 19.111], [6.995, 7.549, 20.244], [4.829, 9.631, 15.706], [3.974, 7.645, 22.731], [9.556, 9.391, 24.544], [0.996, 0.283, 20.516], [7.676, 9.36, 20.862], [7.015, 0.65, 20.301], [5.205, 1.072, 19.848], [7.97, 7.931, 18.419], [3.561, 1.88, 13.205], [6.374, 4.583, 19.366], [9.517, 2.897, 17.22], [8.414, 8.303, 14.85], [6.05, 3.853, 15.93], [9.565, 1.456, 14.469], [1.84, 5.939, 20.883], [0.259, 0.625, 10.462], [8.604, 7.102, 17.673], [2.655, 4.224, 18.778], [8.332, 3.446, 13.247], [0.735, 0.172, 18.58], [6.87, 3.946, 10.742], [10.14, 4.972, 16.882], [1.639, 9.274, 15.769], [6.316, 3.261, 11.482], [9.4, 8.54, 14.263], [6.955, 3.164, 16.197], [9.711, 5.047, 14.877], [2.613, 5.375, 18.07], [7.447, 8.067, 15.424], [8.64, 0.988, 11.989]]}, "run_times": ["melt and quench of 2 cells with the learned potential PET-MAD, 64 runs (167 atoms): 2,391 to 5,762 s each on 4 vCPUs (AMD EPYC, Intel Xeon).", "r²SCAN relaxation, 122 runs (167 atoms): 195 to 1,183 s each on 16 vCPUs (AMD EPYC, Intel Xeon).", "HSE06 single point, 4 runs (167 atoms): 502 to 599 s each on 16 vCPUs (AMD EPYC).", "r²SCAN relaxation (167 atoms): 534 s on 16 vCPUs (AMD EPYC)."]}